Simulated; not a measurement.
{"material": "amorphous Si₅₃B₂₂Ca₁₈Y₇ oxynitride with 30% N", "nominal_atomic_percent": {"B": 8.96, "Ca": 7.33, "N": 17.79, "O": 41.5, "Si": 21.58, "Y": 2.85}, "how_its_cells_were_made": "The learned potential PET-MAD-S 1.6 cooled 6 melts of about 101 atoms (starting temperature 4000 to 4400 K) at 110 to 120 K/ps, with its pressure corrected to DFT's, to 45% of their starting temperature, and then to 300 K in a few ps. VASP, in r²SCAN+rVV10 without spin, then relaxed each glass's atoms and volume at 0 K. Springs kept the hot anions from pairing. So fast a quench leaves more disorder than a real glass has, and the composition may really crystallise or unmix.", "cell": "Number 2 of 6. One cell's values scatter about the glass's.", "atoms_in_the_cell": {"B": 9, "Ca": 8, "N": 18, "O": 43, "Si": 22, "Y": 3}, "structure": {"method": "A learned potential's quench, last relaxed in r²SCAN+rVV10 by our DFT code.", "cubic_cell_side_angstrom": 10.92, "positions_angstrom": {"B": [[8.28, 0.38, 9.28], [4.59, 7.06, 4.7], [4.88, 9.21, 3.73], [0.18, 9.58, 4.55], [4.6, 6.48, 7.1], [3.13, 10.83, 4.51], [0.28, 7.67, 2.79], [6.27, 7.32, 2.71], [6.18, 3.8, 2.94]], "Ca": [[9.57, 9.14, 1.27], [1.19, 0.28, 8.04], [7.58, 7.42, 5.45], [3.16, 8.98, 10.39], [4.46, 9.75, 6.6], [5.48, 1.86, 5.58], [3.74, 3.98, 8.85], [1.58, 6.11, 0.73]], "N": [[10.38, 4.04, 6.18], [2.14, 4.31, 4.48], [7.56, 7.96, 2.61], [4.84, 2.32, 10.25], [10.56, 7.16, 1.69], [9.48, 5.53, 8.38], [5.1, 3.7, 3.88], [3.71, 9.53, 4.34], [7.07, 8.47, 7.5], [10.44, 10.89, 4.78], [7.17, 3.2, 9.86], [6.79, 0.45, 9.46], [1.92, 0.35, 3.72], [5.4, 7.79, 3.78], [9.16, 0.92, 10.24], [0.73, 8.75, 5.55], [0.24, 9.11, 3.16], [1.58, 6.59, 6.44]], "O": [[1.95, 3.91, 7.2], [5.09, 6.76, 8.33], [7.29, 6.81, 9.72], [0.92, 6.78, 3.71], [7.99, 5.16, 5.99], [0.37, 2.18, 0.01], [8.39, 10.5, 3.02], [2.8, 1.82, 0.95], [3.87, 5.32, 6.91], [1.06, 1.72, 6.12], [3.57, 5.07, 2.07], [5.5, 2.53, 7.7], [0.23, 10.12, 10.11], [9.56, 7.9, 10.02], [4.84, 7.35, 6.06], [9.11, 5.32, 10.9], [10.21, 4.71, 3.36], [5.96, 6.3, 1.85], [9.89, 6.7, 5.7], [6.11, 3.24, 1.66], [1.24, 3.78, 1.95], [6.29, 0.04, 6.64], [7.42, 4.38, 3.2], [2.62, 9.08, 7.71], [3.55, 0.67, 5.56], [0.03, 0.19, 1.53], [0.06, 2.45, 3.87], [3.78, 6.05, 4.46], [1.33, 7.65, 10.06], [3.71, 7.04, 0.44], [5.63, 8.88, 9.81], [0.11, 8.64, 7.98], [8.66, 10.76, 8.04], [2.28, 9.68, 1.35], [8.07, 1.45, 4.86], [4.69, 10.78, 0.28], [8.24, 9.73, 5.55], [2.83, 0.55, 9.51], [5.12, 4.88, 10.8], [5.74, 10.1, 3.06], [2.11, 4.1, 10.47], [7.17, 9.9, 0.82], [0.04, 2.39, 8.33]], "Si": [[6.1, 10.29, 10.55], [0.72, 3.93, 3.5], [1.7, 2.97, 0.6], [0.49, 7.09, 5.22], [8.76, 0.03, 4.57], [5.94, 3.45, 0.08], [0.1, 8.51, 9.59], [6.36, 7.76, 8.8], [6.14, 2.05, 9.09], [0.53, 3.07, 6.97], [3.71, 4.59, 3.64], [9.45, 5.36, 6.72], [4.58, 5.88, 1.04], [2.38, 5.1, 6.11], [7.52, 10.03, 7.05], [1.29, 10.3, 2.38], [3.73, 1.13, 10.71], [0.72, 1.16, 4.62], [1.42, 8.27, 7.04], [10.64, 0.64, 10.91], [7.14, 9.62, 2.45], [8.88, 6.39, 9.66]], "Y": [[8.79, 3.49, 4.65], [8.82, 5.88, 2.05], [9.42, 3.36, 9.69]]}}, "density": {"method": "The volume that VASP's r²SCAN+rVV10 gave after the learned potential's quench.", "known_error": "It was 4% from the measured density (root mean square) in 45 oxide glasses and dense films.", "g_per_cm3": 2.86}, "thermal_conductivity": {"method": "Calculated by the harmonic theory of Allen and Feldman, in r²SCAN+rVV10 without spin, by our plane-wave PAW DFT code. That relaxed the cell's atoms again at its volume, to 0.003 eV/Å, and found its force constants by perturbation theory, at 500 eV and Γ. They were interpolated to 4×4×4 wavevectors, with the long-ranged forces of the Born charges. A mode's diffusivity sums its couplings to the others by the heat flux, and we gave that sum's delta function a Gaussian's standard deviation of 1.5 meV, which is four spacings of the lower half of the modes. The modes have Bose–Einstein statistics, and the structure is frozen at every temperature. Anharmonicity, the long free paths of sound waves, any electrons' heat and a film's interfaces are left out.", "known_error": "It usually reads low, and it failed its check on films. For about 55 bulk oxide glasses at room temperature, it gave a median 0.8 of the measured value, and 0.65 to 1.1 for eight in ten. About a quarter of those were measured as diffusivities, which we multiplied by our own heat capacities. For 19 oxide and nitride films the median was 0.8 too, but that range was 0.5 to 1.6, and it predicted the changes between one laboratory's films no better than assuming none. In–Zn and In–Ga–Zn oxides read 0.45 to 0.75, and no oxide of Hf or Zr could be checked. Other temperatures are nearly unchecked, and the cold values can be much lower still, as Si₃N₄'s was at 100 K.", "at_300_k_w_per_m_k": 0.83, "along_x_y_and_z_at_300_k_w_per_m_k": [0.783, 0.862, 0.846], "by_temperature_w_per_m_k": {"100 K": 0.411, "150 K": 0.574, "200 K": 0.687, "250 K": 0.769, "300 K": 0.83, "400 K": 0.914, "500 K": 0.967, "600 K": 1.0}}, "dielectric_response": {"method": "Perturbation theory in r²SCAN+rVV10 by our DFT code, on a shifted 2×2×2 mesh, with the ions' part from the harmonic modes at Γ. One soft mode can dominate that part in a cell.", "known_error": "These weren't themselves checked against measurements. In 356 oxide cells both constants were a median 2% above those of a method in VASP, whose static constant erred by about 25% against measured oxides. That one was 1.6 to 1.8 times too high for five of nine films with much La or Zr, and only 0.4 to 0.6 of the four highest measured constants, those of Nb₂O₅, SrTa₂O₆, LaLuO₃ and a bismuth borate.", "electronic_dielectric_constant": 3.02, "static_dielectric_constant": 7.6, "mean_born_charges_e": {"B": 2.09, "Ca": 2.4, "N": -2.17, "O": -1.86, "Si": 3.22, "Y": 3.53}}, "run_times": ["r²SCAN+rVV10 relaxation, perturbation theory with a field and Allen–Feldman sums in our DFT code (103 atoms): 408 s on 16 vCPUs (AMD EPYC)."]}